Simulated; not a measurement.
{"series": "The resistivity of foreign atoms on the Mo site of Mo3Al", "what_changes": "the foreign element", "about": "These values are gathered from the members' own records, and the series may have further members that aren't given here. A pair of members is compared in the methods that have both. The methods disagree on it if two put it in opposite orders, each by more than any stated margin, and it's otherwise too close to tell if one is within that margin. Signs are counted likewise. A percentage is null where the mean size is within the margin. Agreement between methods doesn't show that they're right.", "quantities": [{"quantity": "the added resistivity in the dilute limit, in µΩ·cm per at.%, as a mean over directions", "methods_and_checks": ["The cold residual resistivity of a lone relaxed defect, by plane-wave PAW DFT, with no spin–orbit coupling. This method passed its lab check on elemental metals. The main method differed from the measured residual resistivities of 67 solutes and vacancies, in 12 elemental metals, by 30% on average, where our limit for passing is 35%. The 6 vacancies were off by a factor of 1.6 on average (5 too high), and the 12 solutes in cobalt by a factor of 1.6 on average (11 too low). The worst was a magnetic solute, too low by a factor of 4.9 in r²SCAN, but within a quarter in three other functionals. The main method differed from 6 less certain values, among them Ru's only two, by a factor of 2.3 on average. We found no measurement for Rh, Ir or a compound."], "members": [{"member": "H bound to a vacancy on the Mo site", "r²SCAN": 45.6, "PBEsol": 48.0, "RPBE": 46.1, "LAK": 41.5}, {"member": "C bound to a vacancy on the Mo site", "r²SCAN": 39.0, "PBEsol": 38.9, "RPBE": 38.9, "LAK": 38.6}, {"member": "N bound to a vacancy on the Mo site", "note": "Another form lies within 0.04 eV, and may be the real one.", "r²SCAN": 41.5, "PBEsol": 41.7, "RPBE": 41.3, "LAK": 40.9}, {"member": "O bound to a vacancy on the Mo site", "note": "Another form lies within 0.04 eV, and may be the real one.", "r²SCAN": 47.8, "PBEsol": 48.1, "RPBE": 47.7, "LAK": 46.0}, {"member": "F bound to a vacancy on the Mo site", "r²SCAN": 51.7, "PBEsol": 52.9, "RPBE": 51.9, "LAK": 48.8}, {"member": "Mg", "r²SCAN": 41.0, "PBEsol": 43.1, "RPBE": 41.7, "LAK": 37.8}, {"member": "Si", "note": "In r²SCAN it lies 0.6 eV above two separate defects, Si on the Al site and Al on the Mo site, so it's probably only metastable against parting into those.", "r²SCAN": 29.7, "PBEsol": 29.9, "RPBE": 30.1, "LAK": 29.4}, {"member": "Cl bound to a vacancy on the Mo site", "r²SCAN": 38.2, "PBEsol": 37.6, "RPBE": 38.3, "LAK": 38.8}, {"member": "Ti", "r²SCAN": 6.43, "PBEsol": 6.28, "RPBE": 6.48, "LAK": 6.72}, {"member": "Co", "note": "It has a moment only in r²SCAN, and r²SCAN tends to overstate metals' moments.", "r²SCAN": 36.6, "PBEsol": 41.8, "RPBE": 42.1}, {"member": "Ni", "r²SCAN": 56.0, "PBEsol": 57.8, "RPBE": 55.9, "LAK": 50.4}, {"member": "Cu", "r²SCAN": 55.5, "PBEsol": 57.9, "RPBE": 55.4, "LAK": 49.7}, {"member": "Ru", "r²SCAN": 13.9, "PBEsol": 12.6, "RPBE": 13.7, "LAK": 15.7}, {"member": "W", "note": "Spin–orbit coupling, which these values lack, raises the small cell's by 38%.", "r²SCAN": 0.24, "PBEsol": 0.216, "RPBE": 0.247, "LAK": 0.351}], "agreement": {"margin": 0.1, "PBEsol against r²SCAN": {"on_each_member's_sign": {"agree": 14, "disagree": 0}, "on_each_pair's_order": {"agree": 85, "disagree": 3, "too_close_to_tell": 3}, "mean_difference": 0.973, "mean_absolute_difference_as_percent_of_the_mean_size": 3.6, "mean_absolute_difference_in_changes_between_members_as_percent_of_their_mean_size": 9.4}, "RPBE against r²SCAN": {"on_each_member's_sign": {"agree": 14, "disagree": 0}, "on_each_pair's_order": {"agree": 86, "disagree": 5}, "mean_difference": 0.475, "mean_absolute_difference_as_percent_of_the_mean_size": 1.6, "mean_absolute_difference_in_changes_between_members_as_percent_of_their_mean_size": 5.3}, "LAK against r²SCAN": {"on_each_member's_sign": {"agree": 13, "disagree": 0}, "on_each_pair's_order": {"agree": 75, "disagree": 3}, "mean_difference": -1.68, "mean_absolute_difference_as_percent_of_the_mean_size": 5.9, "mean_absolute_difference_in_changes_between_members_as_percent_of_their_mean_size": 13.8}}}]}